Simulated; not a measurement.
{"formula": "C15H10Cl3HgN3O", "space_group": "P-1", "property": "electric field gradients and quadrupole couplings", "method": {"name": "r²SCAN+rVV10", "program": "dft", "known_error": "These runs use's own PAW data, which differ from the ground state's."}, "notes": ["The gradients are for atoms at rest. Vzz is the tensor's principal value of largest size. A coupling is the size of eQVzz/h, for the isotope's tabulated quadrupole moment Q (Stone, IAEA, INDC(NDS)-0833, 2021). A site's number counts its element's sites in the structure's order.", "Spin–orbit coupling is left out, which can move the gradients at and beside Hg. In our tests it moved some heavy elements' by next to nothing, and Bi's in Bi₂Se₃ by over half.", "We haven't compared a gradient at Hg with measurement, so the known error doesn't cover it.", "Our tests had no ²H, and no ¹⁴N in a molecule. Where water or a CH₃, NH₃ or NH₄ group turns, a measured coupling is an average, and can be far smaller.", "The remaining notes are on the crystal's structure and ground state.", "In a crystal of molecules, the gap in r²SCAN+rVV10 was typically 35 to 45% narrower than by G₀W₀ in our tests."], "caution": "Some of these results are doubtful; see the notes after them.", "structure": {"cell": {"a": 7.362, "b": 9.559, "c": 11.316, "alpha": 77.62, "beta": 82.13, "gamma": 75.89}, "sites": [["Hg", "2i", 0.0571, 0.4338, 0.1803], ["C", "2i", 0.0197, 0.0995, 0.7136], ["C", "2i", 0.0362, 0.7775, 0.2314], ["C", "2i", 0.1103, 0.3551, 0.6078], ["C", "2i", 0.1637, 0.2325, 0.5534], ["C", "2i", 0.276, 0.2382, 0.4327], ["C", "2i", 0.3414, 0.0378, 0.9003], ["C", "2i", 0.3627, 0.8955, 0.8869], ["C", "2i", 0.3958, 0.805, 0.3821], ["C", "2i", 0.4145, 0.2839, 0.8289], ["C", "2i", 0.4181, 0.6626, 0.3673], ["C", "2i", 0.4284, 0.1387, 0.8146], ["C", "2i", 0.445, 0.0596, 0.3022], ["C", "2i", 0.4679, 0.9096, 0.2915], ["C", "2i", 0.4724, 0.8455, 0.7865], ["C", "2i", 0.4905, 0.3814, 0.7404], ["O", "2i", 0.3016, 0.3546, 0.3691], ["N", "2i", 0.0119, 0.3482, 0.7162], ["N", "2i", 0.1205, 0.1043, 0.6072], ["N", "2i", 0.3407, 0.1026, 0.4055], ["H", "2i", 0.0163, 1.0041, 0.2436], ["H", "2i", 0.1187, 0.7804, 0.1443], ["H", "2i", 0.1497, 0.4578, 0.5659], ["H", "2i", 0.2942, 0.8204, 0.9529], ["H", "2i", 0.2894, 0.0256, 0.4687], ["H", "2i", 0.3197, 0.8341, 0.4657], ["H", "2i", 0.3423, 0.3183, 0.9113], ["H", "2i", 0.3615, 0.5845, 0.4378], ["H", "2i", 0.479, 0.4925, 0.7527], ["H", "2i", 0.4873, 0.7332, 0.777], ["Cl", "2i", 0.1143, 0.7179, 0.6852], ["Cl", "2i", 0.1973, 0.0974, 0.0233], ["Cl", "2i", 0.2366, 0.5457, 0.0176]], "relaxed_in": "r²SCAN+rVV10", "starting_structure": "a measured one from the Crystallography Open Database"}, "values": {"sites": {"Hg": {"Vzz_1e21_V_per_m2": -48.5, "asymmetry": 0.66, "Vzz_axis": "towards a neighbouring Cl", "isotope": "201Hg", "quadrupole_coupling_size_MHz": 454, "highest_NQR_line_MHz": 243}, "C1": {"Vzz_1e21_V_per_m2": 3.5, "asymmetry": 0.54}, "C2": {"Vzz_1e21_V_per_m2": 3.56, "asymmetry": 0.61}, "C3": {"Vzz_1e21_V_per_m2": 3.34, "asymmetry": 0.63}, "C4": {"Vzz_1e21_V_per_m2": 2.63, "asymmetry": 0.47}, "C5": {"Vzz_1e21_V_per_m2": 3.3, "asymmetry": 0.54}, "C6": {"Vzz_1e21_V_per_m2": -3.55, "asymmetry": 0.84}, "C7": {"Vzz_1e21_V_per_m2": 2.93, "asymmetry": 0.09}, "C8": {"Vzz_1e21_V_per_m2": 2.77, "asymmetry": 0.34}, "C9": {"Vzz_1e21_V_per_m2": 3.35, "asymmetry": 0.29}, "C10": {"Vzz_1e21_V_per_m2": 3.44, "asymmetry": 0.07}, "C11": {"Vzz_1e21_V_per_m2": 2.51, "asymmetry": 0.39}, "C12": {"Vzz_1e21_V_per_m2": -2.91, "asymmetry": 0.11}, "C13": {"Vzz_1e21_V_per_m2": 2.31, "asymmetry": 0.23}, "C14": {"Vzz_1e21_V_per_m2": 2.81, "asymmetry": 0.26}, "C15": {"Vzz_1e21_V_per_m2": 3.63, "asymmetry": 0.11}, "O": {"Vzz_1e21_V_per_m2": -15.2, "asymmetry": 0.17, "isotope": "17O", "quadrupole_coupling_size_MHz": 9.38, "highest_NQR_line_MHz": 2.8}, "N1": {"Vzz_1e21_V_per_m2": -8.37, "asymmetry": 0.47, "isotope": "14N", "quadrupole_coupling_size_MHz": 4.14, "highest_NQR_line_MHz": 3.59}, "N2": {"Vzz_1e21_V_per_m2": -10.1, "asymmetry": 0.47, "isotope": "14N", "quadrupole_coupling_size_MHz": 4.98, "highest_NQR_line_MHz": 4.32}, "N3": {"Vzz_1e21_V_per_m2": -5.76, "asymmetry": 0.51, "isotope": "14N", "quadrupole_coupling_size_MHz": 2.85, "highest_NQR_line_MHz": 2.5}, "H1": {"Vzz_1e21_V_per_m2": 2.68, "asymmetry": 0.06, "isotope": "2H", "quadrupole_coupling_size_MHz": 0.185, "highest_NQR_line_MHz": 0.142}, "H2": {"Vzz_1e21_V_per_m2": 2.68, "asymmetry": 0.07, "isotope": "2H", "quadrupole_coupling_size_MHz": 0.185, "highest_NQR_line_MHz": 0.142}, "H3": {"Vzz_1e21_V_per_m2": 2.68, "asymmetry": 0.06, "isotope": "2H", "quadrupole_coupling_size_MHz": 0.185, "highest_NQR_line_MHz": 0.141}, "H4": {"Vzz_1e21_V_per_m2": 2.74, "asymmetry": 0.07, "isotope": "2H", "quadrupole_coupling_size_MHz": 0.19, "highest_NQR_line_MHz": 0.146}, "H5": {"Vzz_1e21_V_per_m2": 3.17, "asymmetry": 0.2, "isotope": "2H", "quadrupole_coupling_size_MHz": 0.219, "highest_NQR_line_MHz": 0.175}, "H6": {"Vzz_1e21_V_per_m2": 2.74, "asymmetry": 0.11, "isotope": "2H", "quadrupole_coupling_size_MHz": 0.189, "highest_NQR_line_MHz": 0.147}, "H7": {"Vzz_1e21_V_per_m2": 2.71, "asymmetry": 0.06, "isotope": "2H", "quadrupole_coupling_size_MHz": 0.187, "highest_NQR_line_MHz": 0.143}, "H8": {"Vzz_1e21_V_per_m2": 2.79, "asymmetry": 0.04, "isotope": "2H", "quadrupole_coupling_size_MHz": 0.192, "highest_NQR_line_MHz": 0.147}, "H9": {"Vzz_1e21_V_per_m2": 2.78, "asymmetry": 0.05, "isotope": "2H", "quadrupole_coupling_size_MHz": 0.192, "highest_NQR_line_MHz": 0.146}, "H10": {"Vzz_1e21_V_per_m2": 2.78, "asymmetry": 0.06, "isotope": "2H", "quadrupole_coupling_size_MHz": 0.192, "highest_NQR_line_MHz": 0.147}, "Cl1": {"Vzz_1e21_V_per_m2": 22.8, "asymmetry": 0.06, "isotope": "35Cl", "quadrupole_coupling_size_MHz": 45.0, "highest_NQR_line_MHz": 22.5}, "Cl2": {"Vzz_1e21_V_per_m2": 34.7, "asymmetry": 0.1, "isotope": "35Cl", "quadrupole_coupling_size_MHz": 68.6, "highest_NQR_line_MHz": 34.3}, "Cl3": {"Vzz_1e21_V_per_m2": 21.3, "asymmetry": 0.09, "isotope": "35Cl", "quadrupole_coupling_size_MHz": 42.1, "highest_NQR_line_MHz": 21.1}}}, "ground_state": {"method": "r²SCAN+rVV10", "program": "dft", "energy_above_hull_meV_per_atom": 275, "magnetic_order": "none"}, "notes_on_the_results": {"notes": ["Where the asymmetry is near 1, Vzz's sign and axis say little.", "The remaining notes are on the crystal's structure and ground state.", "Its volume ends 6% smaller than in the measured structure from which it began. The calculation leaves out thermal and zero-point expansion."]}, "run_times": {"this_property": ["r²SCAN+rVV10 single point with electric field gradients (66 atoms, 60 k-points): 2.5 min on 4 vCPUs (Intel Xeon)."]}}